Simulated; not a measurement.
{"formula": "Cs2TeO3", "space_group": "P321", "property": "orbital make-up of the electronic states", "method": {"name": "r²SCAN+rVV10, with Löwdin's projections of the states", "program": "our DFT code", "known_error": "In our tests on 61 crystals, our DFT code and VASP agreed within 0.05 eV on a centre and 1 point on a share nine times in ten, but another choice of orbitals often changes a share by 10 to 60% of itself, and typically moves a centre by 0.1 eV, or by 0.3 for an early metal's d and 0.7 for a metal's p."}, "notes": ["Our DFT code projects the states on free atoms' orbitals, made orthogonal by Löwdin's method, and our own script averages over energy, so counts and shares are approximate.", "A shell's centre is the mean energy of the middle 80% of its filled states, over all its element's atoms, and its marks are the means around their 10% and 90% points. Its count includes its share of the bonds, so a formally empty shell has one too.", "What a shell has below the lowest energy that is counted, as in the 2s bands of N, O and F, is left out, so its count can be short.", "Energies are from the valence-band top, and states are counted down to −12 eV, or −17 for Cs 5p and Te 5s. A shell may have gaps between its marks, so its centre is a mean and needn't be a level. Weight in a distant band can pull a mark far out, and the centre too.", "The shares of the highest filled and the lowest empty state are means over any states that are degenerate with them. Those within 0.3 eV can differ, since a flatter band nearby can outweigh that state.", "The rest of the states lies in shells that aren't named, such as most elements' outer s, or in no orbital, as between the atoms. At the lowest empty state it is so large that the named shells are a poor description. Most metals' empty p shells aren't projected on, so their neighbours' counts and shares take in part of that weight.", "The empty d shell of Cs isn't projected on, so the other atoms' shares take in part of that weight.", "These states are calculated without spin–orbit coupling, which would split Cs 5p and Te 5p.", "The remaining notes are on the crystal's structure and ground state.", "The gap in r²SCAN+rVV10 is typically 20 to 30% too narrow, by our tests."], "structure": {"cell": {"a": 6.721, "c": 7.867}, "sites": [["Cs", "1a", 0, 0, 0], ["Cs", "1b", 0, 0, 0.5], ["Cs", "2d", "1/3", "2/3", 0.1342], ["Te", "2d", "1/3", "2/3", 0.6573], ["O", "6g", 0.14, 0.3898, 0.7653]], "relaxed_in": "r²SCAN+rVV10", "starting_structure": "a calculated one from the Materials Project"}, "values": {"filled_shells": {"Cs 5p": {"electrons_per_atom": 5.9, "centre_eV": -6.72, "lower_mark_eV": -7.2, "upper_mark_eV": -5.8}, "Te 5s": {"electrons_per_atom": 1.2, "centre_eV": -7.95, "lower_mark_eV": -8.8, "upper_mark_eV": -1.4}, "Te 5p": {"electrons_per_atom": 2.1, "centre_eV": -3.37, "lower_mark_eV": -5.3, "upper_mark_eV": -1.5}, "O 2p": {"electrons_per_atom": 5.1, "centre_eV": -1.52, "lower_mark_eV": -4.4, "upper_mark_eV": -0.3}}, "shares_within_0.3_eV_of_the_valence_band_top_percent": {"O 2p": 75, "Te 5p": 9, "Te 5s": 7, "the rest": 9}, "shares_within_0.3_eV_of_the_conduction_band_bottom_percent": {"Te 5p": 41, "O 2p": 24, "the rest": 35}, "shares_of_the_highest_filled_state_percent": {"O 2p": 73, "Te 5p": 11, "Te 5s": 8, "the rest": 8}, "shares_of_the_lowest_empty_state_percent": {"Te 5p": 35, "O 2p": 23, "the rest": 42}}, "ground_state": {"method": "r²SCAN+rVV10", "program": "our DFT code", "energy_above_hull_meV_per_atom": 0, "magnetic_order": "none"}, "notes_on_the_results": {"notes": ["The highest energy at which Cs 5p holds most of the states is −5.81 eV, and the next band begins 2.00 eV above that."]}, "run_times": {"this_property": ["Our DFT code, r²SCAN+rVV10 single point with density of states (12 atoms, 100 k-points, 700-point k-mesh for the density of states): 27 s on 16 vCPUs (AMD EPYC)."]}}